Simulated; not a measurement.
{"formula": "SnTe3O8", "space_group": "Ia-3", "property": "point defect", "of": {"defect": "Sb on Sn's site"}, "method": {"name": "r²SCAN supercell at one k-point, searched from several starting structures in PBEsol, relaxed in VASP, given its energies by single points in our DFT code, corrected for its size, and set against HSE06's band edges", "program": "VASP 6.6.1 for the supercells' structures, with our DFT code for their energies, our DFT code for the band edges and the permittivity, and pydefect 0.10.1 for the correction", "known_error": "Twenty donors' levels were 0.15 eV from measured ones on average, but the seven deeper than 0.1 eV were 0.4 off and the worst 1.4; formation energies were 0.5 eV off for Schottky and Frenkel pairs, nearly all in halides, and a like calculation of neutral oxygen vacancies was 0.8 eV off. All those tests but the oxygen vacancies' had VASP's energies for the supercells, and not our DFT code's. The cells weren't relaxed again in our DFT code, which would usually change the energies only slightly. A capture's relaxation and emission peak are more sensitive to that."}, "notes": ["Charges from +1 to −1 were calculated, in a supercell of 48 atoms whose images lie 9.7 Å apart. There, at one mean-value k-point, away from Γ, VASP relaxed ten defect structures with PBEsol, and then, with r²SCAN, the best at each charge that the defect held. A relaxation stops, often at its first step in the second functional, once it is predicted to gain under 4 meV more in the first or 8 meV in the second, and that gain is counted. One that runs out of steps may have up to 50 meV left. The size correction (after Kumagai and Oba) uses a static permittivity of 64.", "The remaining notes are on the crystal's structure and ground state.", "The gap in r²SCAN is typically 20 to 30% too narrow, by our tests."], "caution": "Some of these results are doubtful; see the notes after them.", "structure": {"cell": {"a": 11.256}, "sites": [["Sn", "8a", 0, 0, 0], ["Te", "24d", 0.2024, 0, 0.25], ["O", "16c", 0.1662, 0.1662, 0.1662], ["O", "48e", 0.0674, 0.1391, 0.5966]], "relaxed_in": "r²SCAN", "starting_structure": "a measured one from the Crystallography Open Database"}, "values": {"host_band_gap_eV": 4.65, "stable_charges": [1, -1], "transition_levels": [{"charges": "+1/-1", "above_valence_band_eV": 3.43, "below_conduction_band_eV": 1.23}], "formation_energy_with_fermi_level_at_valence_band_top_eV": {"+1": -2.75, "0": 0.98, "-1": 4.1}, "formation_energy_with_fermi_level_in_mid_gap_eV": -0.43, "growth_for_these_energies": {"favours_the_defect": "most", "chemical_potentials_from_elements_at_0_K_eV": {"Sb": -1.32, "Sn": -2.61}, "in_equilibrium_with": ["solid TeO₂ from our own calculations", "solid SbO₂ from the Materials Project"]}, "capture_of_a_carrier": {"charge_before": -1, "captures": "hole", "zero_phonon_line_eV": 3.12, "relaxation_energy_eV": 1.08, "mean_phonon_energy_meV": 67, "huang_rhys_factor": 16.1, "classical_barrier_to_nonradiative_capture_eV": 0.97, "emission_peak_if_radiative_eV": 2.04, "emission_width_at_300_K_eV": 0.68}}, "ground_state": {"method": "r²SCAN", "program": "our DFT code", "energy_above_hull_meV_per_atom": 0, "magnetic_order": "none"}, "notes_on_the_results": {"notes": ["Aligned by the mean electrostatic potential, HSE06's valence-band top lies 0.57 eV below r²SCAN's, and its conduction-band bottom 0.26 eV above r²SCAN's, whose gap is 3.82 eV with the supercell's settings. These values leave out spin–orbit coupling, which narrows the ground state's gap by 0.05 eV. Unless it is said below, a deep level stays put while those edges move, so its depth changes by that edge's shift.", "The formation energies and levels are from single points in our DFT code with r²SCAN, at the same k-point, on the structures that VASP relaxed: the perfect cell's and the defect's at charges of +1, 0 and −1. The elements' energies are our DFT code's too, as the chemical potentials are. The structures, the spins, the orbitals that decide which states count and the relaxation that follows a capture are VASP's. So are r²SCAN's own gap and band edges above, and the energy by which the perfect crystal traps a carrier, which therefore compares only roughly with the energies here.", "The level (+1/−1) takes more than one electron at once (negative U), and there the charge 0 lies 0.31 eV higher.", "At a charge of +1, it has 6 O at 1.99 Å, where Sn had 6 O at 2.05 Å. At a charge of −1, it has 6 O at 2.21 Å, where Sn had 6 O at 2.05 Å.", "At a charge of −1 the defect can capture a hole from the valence-band top, which frees 3.12 eV. The atoms then move, by 2.9 amu^½ Å in mass-weighted distance, and give 1.08 eV to phonons, so the emission peaks at 2.04 eV. Of that relaxation, 0.46 eV is the correction for the cell's size, mostly for the ions' polarisation beyond it. The motion and its forces are only those within the cell. By the forces that set off that motion, the phonons' mean energy is 67 meV, and so the Huang–Rhys factor is 16. That makes the band 0.63 eV wide at half its height in the cold, and 0.68 eV at 300 K. The two states' parabolas cross 0.97 eV up, which is the classical barrier to capture without light. Any error in HSE06's gap passes into these energies. This capture is at the level (0/−1), 3.12 eV above the valence-band top and 1.53 eV below the conduction-band bottom. That isn't among the levels above, since the state at a charge of 0 misses being stable by 0.31 eV where it comes nearest. In that state, with one unpaired electron and 30% of the atoms' spin on one Sb, it has 6 O at 2.09 Å, where Sn had 6 O at 2.05 Å. Stiff modes rule the phonons' mean energy, so the Huang–Rhys factor is a lower bound. The hole is taken from its band's edge, though by this method it first traps itself in this crystal, by 0.71 eV, which would lower the zero-phonon line by as much. In our tests in GaN, this method's emission peaks were 0.15 to 0.9 eV too low.", "O₂ is taken as no richer than at 1000 K and 1 bar, and all else is at 0 K. With the Fermi level less than 2.75 eV above the valence-band top, or less than 0.55 eV below the conduction-band bottom, its energy is below zero, so it would form until it had pushed the Fermi level back.", "Only the nearest neighbours are listed, so longer bonds may be left out. HSE06 often makes so wide a gap too narrow, by a few tenths of an eV or, in the widest, by over 2 eV, so levels may lie further from one edge or both than is given, and one just inside the true gap may be missed. The edges' error also passes into the formation energies of charged states, and of those with a shallow or localised carrier."]}, "run_times": {"this_property": ["Our DFT code, r²SCAN single point (48 atoms, 3×3×3 k-mesh): 22 s on 4 vCPUs (Intel Xeon).", "Our DFT code, HSE06 single point (48 atoms, 2×2×2 k-mesh): 2.0 min on 16 vCPUs (Intel Xeon).", "Our DFT code, r²SCAN single point with band energies (48 atoms, 3×3×3 k-mesh, bands at 4 k-points): 21 s on 16 vCPUs (AMD EPYC).", "Our DFT code, r²SCAN DFPT Γ-point phonons, permittivity and Born charges with their ground state (48 atoms, 3×3×3 k-mesh, further k-points of its own for the field's response): 3.2 min on 16 vCPUs (AMD EPYC).", "pydefect, finite-size charge corrections, 10 runs: 3 to 4 s each on 4 vCPUs (AMD EPYC), summing to 32 s.", "Our DFT code, r²SCAN single point, 4 runs (48 atoms, 1 k-point): from 24 s to 54 s (spin-polarised) on 4 vCPUs (Intel Xeon), summing to 2.3 min.", "Its runs, timed or not, include those on the perfect crystal, and any on an element, but not those behind its hull of competing phases."]}}